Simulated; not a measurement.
{"formula": "CuFeAlS4", "space_group": "P4_122", "property": "relaxed structure and formation energy", "method": {"name": "r²SCAN", "program": "dft", "known_error": "On magnetic metals in our tests, it missed measured formation enthalpies by 0.08 eV per atom and volumes by 2% on average. Its competing phases and elements may have used any of our builds. Put on one zero, their energies agreed within 0.13 meV per atom in nine of ten, but about one magnetic run in fifty ended in another state."}, "notes": ["A learned potential took the relaxation's first steps, and DFT finished it. No distortion of lower symmetry was looked for, except any that an order of spins or orbitals brings, so the crystal may be unstable against one.", "The hull is built from a list of measured and predicted phases of these elements, in the same method. Most of those were relaxed by a learned potential and then loosely by DFT, which in a few left the potential's cell as it was.", "In our tests the cohesive energies of 22 transition metals missed by 0.4 eV per atom on average, and a compound carries its elements' errors in proportion.", "A label such as S1 counts that element's sites, in the structure's order.", "Our list of phases has no other structure of this formula, so none was compared.", "r²SCAN can give a metal moments that are too large, or that the real one lacks, and can choose the wrong order."], "caution": "Some of these results are doubtful; see the notes after them.", "values": {"formation_energy_eV_per_atom": -0.717, "energy_above_hull_meV_per_atom": 59, "cohesive_energy_eV_per_atom": 4.14, "band_gap_eV": 0.0, "states_at_fermi_level_per_eV_per_atom": 0.09, "unenhanced_sommerfeld_coefficient_mJ_per_K2_per_mol_of_atoms": 0.2, "density_g_per_cm3": 3.93, "volume_Å3_per_atom": 16.58, "magnetic_order": "antiferromagnetic", "kind_of_order_is_decided_in_this_method": true, "net_moment_μB_per_formula_unit": 0.0, "dimensions_of_bonding": 3, "is_polar": false, "nearest_neighbours_Å": {"Cu–S": 2.24, "Fe–S": 2.32, "Al–S": 2.39}, "neighbours": {"Cu": "4 S (2 at 2.24 and 2 at 2.26 Å) [CuS₄ tetrahedron]", "Fe": "6 S (2 at 2.32 and 4 at 2.33 Å) [FeS₆ octahedron, angles 85 to 94°]", "Al": "6 S (2 at 2.39, 2 at 2.40 and 2 at 2.41 Å) [AlS₆ octahedron, angles 84 to 96°]", "S1": "1 Cu at 2.24 Å, 2 Fe at 2.32 and 2.33 Å and 1 Al at 2.41 Å", "S2": "1 Cu at 2.26 Å, 1 Fe at 2.33 Å and 2 Al at 2.39 and 2.40 Å"}, "shortest_distances_of_other_pairs_Å": {"Fe–Fe": 3.42, "Al–Al": 3.45, "Fe–Al": 3.45, "Cu–Fe": 4.0}, "lowest_mixture_of_other_formulas": [{"formula": "CuAlS2", "space_group": "I-42d", "share_of_atoms": 0.571, "formation_energy_eV_per_atom": -0.971, "structure_is_from": "the Materials Project"}, {"formula": "FeS2", "space_group": "Pnnm", "share_of_atoms": 0.429, "formation_energy_eV_per_atom": -0.518, "structure_is_from": "the Materials Project"}], "energy_above_that_mixture_meV_per_atom": 59}, "structure": {"cell": {"a": 6.914, "c": 9.712}, "sites": [["Cu", "4c", 0.2462, 0.2462, 0.375], ["Fe", "4a", 0, 0.247, 0], ["Al", "4b", 0.5, 0.2496, 0], ["S", "8d", 0.015, 0.2431, 0.7614], ["S", "8d", 0.2431, 0.4804, 0.9968]], "relaxed_in": "r²SCAN", "before_relaxation": {"source": "a calculated one from the Open Quantum Materials Database", "space_group": "P4_122", "cell": {"a": 6.893, "c": 9.679}, "sites": [["Cu", "4c", 0.2487, 0.2487, 0.375], ["Fe", "4a", 0, 0.2363, 0], ["Al", "4b", 0.5, 0.2511, 0], ["S", "8d", 0.0139, 0.2424, 0.7628], ["S", "8d", 0.2387, 0.4765, 0.9966]]}}, "notes_on_the_results": {"notes": ["The states at the Fermi level are averaged over about 0.1 eV. Its bands overlap so little that this average may be what gives it most of them, so they and the Sommerfeld coefficient are only rough.", "Through its 4 S, Cu shares corners with 6 Fe and 6 Al. Through its 6 S, Fe shares edges with 2 Fe and 4 Al, and corners with 6 Cu. Through its 6 S, Al shares edges with 4 Fe and 2 Al, and corners with 6 Cu.", "The formation energy is relative to fcc Cu, ferromagnetic bcc Fe, fcc Al and orthorhombic S₈.", "The FeS₂ in the mixture lies 11 meV per atom below its usual form, which is in space group Pa-3 (COD 7700358).", "In its magnetic order, a distortion strains the crystal by up to 0.4% and shifts atoms by up to 0.02 Å, which is averaged out in the structure that is given.", "Any gap is under 0.05 eV, as the valence and conduction bands touch or nearly do. They are at most 0.02 eV apart.", "Its bands, in r²SCAN, touch or overlap only slightly, and that functional can close a real gap."]}, "run_times": {"relaxation_and_ground_state": ["The learned potential PET-OMat, first guess at the structure, which DFT may not use (28 atoms): 15 s on 4 vCPUs (AMD EPYC).", "r²SCAN single point, 2 runs (28 atoms): 33 s (96 k-points, light settings) and 57 s (36 k-points, spin-polarised) on 4 vCPUs (AMD EPYC).", "r²SCAN single point, 21 runs (spin-polarised): from 22 s (28 atoms, 96 k-points, light settings) to 2.2 min (28 atoms, 200 k-points) on 16 vCPUs (AMD EPYC), summing to 21 min.", "r²SCAN relaxation, 8 runs (spin-polarised): from 39 s (28 atoms, 96 k-points, 6 steps) to 2.2 min (28 atoms, 108 k-points, 6 steps) on 16 vCPUs (AMD EPYC), summing to 12 min.", "r²SCAN single point with band energies, 3 runs (28 atoms, 192 k-points, spin-polarised): from 90 s (bands at 24 k-points) to 2.9 min (bands at 30 k-points) on 16 vCPUs (AMD EPYC), summing to 6.8 min.", "Together these used 11 vCPU-hours."]}}